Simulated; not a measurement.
{"formula": "K6Yb3P5S20", "space_group": "C2/c", "property": "a calculation that gave no result", "of": "the gap in a hybrid made for molecules, with unscreened exchange at long range", "method": {"name": "a long-range corrected hybrid, starting from the crystal as relaxed in r²SCAN+rVV10", "program": "The DFT code for the ground state", "settings": {"hybrid": "LC-wPBE"}, "in_general": "CAM-B3LYP (Yanai et al., 2004) and LC-ωPBE (Vydrov and Scuseria, 2006) lack a crystal's screening. Spin–orbit coupling and zero-point motion are left out. Allowing for those, in our tests CAM-B3LYP's gaps were 1 to 3 eV too wide in semiconductors and main-group oxides, and LC-ωPBE's 4 to 5, reaching 5 and 7 with partly filled d shells. CAM-B3LYP was within about 1 eV in alkali halides and alkaline-earth fluorides. The DFT code gives the levels and the moments. Our own scripts find the band edges, taking levels between the k-mesh's points from a like hybrid of shorter range."}, "notes": ["Its times may leave out other runs that it had begun."], "structure": {"cell": {"a": 26.977, "b": 12.537, "c": 25.183, "beta": 118.15}, "sites": [["K", "8f", 0.03, 0.1791, 0.0207], ["K", "8f", 0.0701, 0.2126, 0.2276], ["K", "8f", 0.0722, 0.1989, 0.7312], ["K", "8f", 0.1665, 0.3268, 0.5779], ["K", "8f", 0.1778, 0.4066, 0.3623], ["K", "8f", 0.2152, 0.2949, 0.0743], ["Yb", "8f", 0.0138, 0.486, 0.877], ["Yb", "8f", 0.1286, 0.0084, 0.442], ["Yb", "8f", 0.2334, 0.0387, 0.2454], ["P", "8f", 0.0692, 0.2647, 0.4103], ["P", "8f", 0.0856, 0.2607, 0.9074], ["P", "8f", 0.1263, 0.4505, 0.6915], ["P", "8f", 0.169, -0.0039, 0.5977], ["P", "8f", 0.1808, 0.0311, 0.3414], ["S", "8f", 0.0247, 0.1262, 0.3909], ["S", "8f", 0.0364, 0.1318, 0.8993], ["S", "8f", 0.0453, 0.3602, 0.4612], ["S", "8f", 0.0511, 0.3498, 0.3333], ["S", "8f", 0.0541, 0.3441, 0.8277], ["S", "8f", 0.0684, 0.3597, 0.6229], ["S", "8f", 0.0816, 0.4576, 0.2212], ["S", "8f", 0.0866, 0.3658, 0.9709], ["S", "8f", 0.0945, 0.0485, 0.5313], ["S", "8f", 0.0983, 0.0292, 0.3208], ["S", "8f", 0.1524, 0.2294, 0.4531], ["S", "8f", 0.1627, 0.2023, 0.9309], ["S", "8f", 0.1592, 0.1351, 0.1413], ["S", "8f", 0.1719, 0.4591, 0.163], ["S", "8f", 0.1822, 0.3602, 0.7616], ["S", "8f", 0.1937, 0.0968, 0.7986], ["S", "8f", 0.2007, 0.1679, 0.309], ["S", "8f", 0.2099, 0.1115, 0.661], ["S", "8f", 0.2153, 0.0422, 0.0555], ["S", "8f", 0.2303, 0.0258, 0.4321]], "relaxed_in": "r²SCAN+rVV10", "starting_structure": "a measured one from the Crystallography Open Database"}, "notes_on_the_results": {"notes": ["For this cell, the quick way to the hybrid's levels needs more memory than its run had here, and the other way might outlast the hours that it's given."]}, "run_times": {"this_calculation": ["The DFT code, check of an input that wasn't run, unfinished: 60 s on 32 vCPUs (Intel Xeon)."]}}